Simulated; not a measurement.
{"formula": "Ba7Sr2", "space_group": "P-62m", "property": "magnetic moments under pressure", "method": {"name": "r²SCAN, from cells of slightly less and more volume with the shape and atoms relaxed, at 0 K", "program": "dft", "known_error": "In our tests of r²SCAN on three strongly magnetic metals, the net moment's fall with pressure was within 12% of the measured one in two of them, but three times too small in YFe₂, and in 29 crystals whose d ln m/d ln V was 1 or more, another meta-GGA found no magnetic order in half, and typically differed by a factor of two in the rest."}, "caution": "Some of these results are doubtful; see the notes after them.", "structure": {"cell": {"a": 12.4, "c": 4.34}, "sites": [["Ba", "1a", 0, 0, 0], ["Ba", "3f", 0.3487, 0, 0], ["Ba", "3g", 0.6766, 0, 0.5], ["Sr", "2d", "1/3", "2/3", 0.5]], "relaxed_in": "r²SCAN", "starting_structure": "a calculated one from the Alexandria database"}, "values": {"log_moment_slope_with_log_volume": null, "hydrostatic_bulk_modulus_GPa": null}, "ground_state": {"method": "r²SCAN", "program": "dft", "energy_above_hull_meV_per_atom": 7, "magnetic_order": "ferromagnetic", "kind_of_order_is_decided_in_this_method": false}, "notes_on_the_results": {"notes": ["The moments end in another state, even with no strain, so the numbers that follow may be far off, and don't count as results. With 2% less and more volume (steps of 0.02 in ln V), and the shape and atoms relaxed, in the same magnetic order, the pressure changes by +0.18 and −0.17 GPa, which is a bulk modulus of 8.8 GPa. Each 1% of volume changes a by 0.31% and c by 0.38%. The integral of the spin density's size, which is 0.72 μB per atom, changes by +0.28% when squeezed and by −0.34% when stretched, so d ln m/d ln V is −0.16. The net moment changes by −0.056 and +0.070 μB per formula unit.", "Its elastic constants didn't settle whether the structure is mechanically stable, and these results are for it with its symmetry kept.", "The remaining notes are on the crystal's structure and ground state.", "The magnetic order is undecided, since the states that were compared may fill their orbitals differently. DFT often gives a metal weak moments that the real one lacks, so this one's may not be real."]}, "run_times": {"this_property": ["r²SCAN relaxation in a fixed cell, 5 runs (9 atoms, 192 k-points, spin-polarised): from 31 s (2 steps) to 2.9 min (3 steps) on 16 vCPUs, summing to 7.7 min."]}}